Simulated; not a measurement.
{"formula": "LiCoBr3", "space_group": "Ama2", "property": "band gap", "method": {"name": "HSE06, without phonons or spin–orbit coupling", "program": "dft", "known_error": "In our tests on 44 magnetic insulators of 3d metals, HSE06 missed the measured gap, mostly an edge of absorption, by 0.7 eV on average, and was usually too wide."}, "notes": ["Whether the gap is direct is judged in the zone of the magnetic cell, which is twice as large as the crystal's primitive cell and folds its bands.", "Excitations within a partly filled d shell can absorb light far below this gap.", "The remaining notes are on the crystal's structure and ground state.", "r²SCAN+U+rVV10 can choose the wrong magnetic order, or give one to a crystal that really has none."], "structure": {"cell": {"a": 3.915, "b": 21.849, "c": 6.439}, "sites": [["Li", "4b", 0.25, 0.178, 0], ["Co", "4b", 0.25, 0.3745, 0.057], ["Br", "4b", 0.25, 0.0731, 0.698], ["Br", "4b", 0.25, 0.2769, 0.2346], ["Br", "4b", 0.25, 0.3814, 0.6887]], "relaxed_in": "r²SCAN+U+rVV10 (U = 2.3 eV on Co)", "starting_structure": "a calculated one from the Alexandria database"}, "values": {"band_gap_eV": 3.91, "gap_type": "direct", "least_direct_gap_eV": 3.91, "sizes_of_the_largest_moments_within_atomic_spheres_μB": {"Co": 2.6}}, "ground_state": {"method": "r²SCAN+U+rVV10", "program": "dft", "energy_above_hull_meV_per_atom": 51, "band_gap_eV": 2.94, "magnetic_order": "antiferromagnetic"}, "run_times": {"this_property": ["HSE06 single point with band energies (20 atoms, 36 k-points, bands at 5 k-points, spin-polarised): 1.7 min on 32 vCPUs (Intel Xeon)."]}}